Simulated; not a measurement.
{"step": "SiH4* → SiH3* + H*", "covered_by": "Ta*, 27 in the cell, or 17.7 a nm²", "face": "TaSi₂(10-12)", "about": "Part of a network of reactions for the thermal atomic layer deposition of TaSi2 on itself. The slab was cut from the crystal at rev-vdW-DF2's lattice (a = 4.800, c = 6.586 Å), and is 7.6 Å thick, with its lowest 52% of atoms held and Si outermost. In rev-vdW-DF2 it had the lowest surface energy of 24 endings of 6 low-index faces that aren't polar, each in its smallest cell, at chemical potentials midway between those of the film's equilibria with its two neighbouring solids. In rev-vdW-DF2's tests of this slab with Cl, CO and an adatom, a finer k-mesh than the energies' moved an energy of adsorption by up to 0.009 eV (0.6%), a wider cell (where the site was the same) by 0.01 eV (0.7%), and more held layers by 0.06 eV (3.8%), where the percentages are of those energies' mean size.", "method": "Plane-wave PAW DFT in our DFT code. rev-vdW-DF2 made the structures and vibrations, from starts that learned potentials proposed, and r²SCAN+rVV10, optB88-vdW and RPBE are single points on those structures. optB88-vdW is close kin to rev-vdW-DF2, so their agreement shows little. RPBE has no dispersion, so it binds large fragments too weakly, to the slab and to each other. A star marks what is adsorbed. Energies are electronic, with no zero-point energy unless they say so. PET-MAD ran with D3 dispersion. The slab is Ta27Si60, with its lowest 45 atoms held, in a cell of 1.53 nm² by 27.5 Å, with a dipole correction. Its k-mesh is 2×2 shifted for structures and 3×3 shifted for energies, which are extrapolated from a Gaussian smearing of 0.2 eV. Each energy had a search for lower electronic states. rev-vdW-DF2's also tested for a magnet, and the other methods have spin only where it found one. In a bond or a structure the slab's atoms are marked (s) and the layer's (l), and z is from the slab's highest atom under the layer alone. Atoms count as bonded within 1.22 times the sum of their covalent radii plus 0.1 Å, and hollows of different stacking aren't told apart. Wavenumbers are with the slab held still, so by the reduced mass the stretch of a bond to one of its atoms is too low, by up to about half where that atom is much the lighter. The layer is held still too, so the stretch of a heavy atom's bond to one of its light atoms can be several times too low. The layer serves as the surface. Its atoms stay near their places in the lowest arrangement found in which all touch the slab, and none of the slab's moves by over about 1.8 Å. Each energy is taken against that layer alone. Whatever the equation names is added to the whole layer. Whether such a layer would form, or last at a process's temperature, isn't tested here. Each reactant and product is at its lowest found, in a cell of its own with the whole layer.", "the_layer_alone_in_rev-vdW-DF2": {"copies_by_their_bonds": {"Ta to 1 Si": 9, "Ta to 3 Si and 1 Ta": 4, "Ta to 3 Si and 2 Ta": 3, "Ta to 2 Si and 1 Ta": 3, "Ta to 4 Si and 3 Ta": 3, "Ta to 5 Si and 2 Ta": 3, "Ta to 2 Si": 2}, "contacts_of_bonding_length_between_copies": {"Ta–Ta": 88}, "it_rebuilds_the_face": "It moves atoms of the slab by up to about 1.7 Å."}, "search": "The learned potential PET-MAD began 18 scans and 40 guesses with the bonds half made, and refined the lowest. DFT tried 3 of its lowest paths, and a lower one may exist. Moves between sites are taken to be faster than the step.", "known_errors": ["Against 15 barriers of small molecules on Ru, Rh, Ir and NiAl, derived from measurements (three are those of functionals that match molecular beams, one of them RPBE), the mean absolute error was 0.41 eV (46% of the mean size) in rev-vdW-DF2, 0.50 (55%) in r²SCAN+rVV10, 0.35 (39%) in optB88-vdW and 0.16 (18%) in RPBE. On average rev-vdW-DF2 put the 7 from the gas 0.56 eV (77%) too low, the 5 splittings on the surface 0.29 eV (31%) too low and the 3 recombinations 0.28 eV (22%) too high. In rev-vdW-DF2, 29 differences between them of over 0.2 eV (0.87 on average) were 58% off, and 86% had the right sign. So rev-vdW-DF2 missed our pass mark (0.2 eV and 25%, with differences under 50% off and 85% right in sign). RPBE met it. Trends between faces are barely tested. No measured case had a halogen, a precursor or a large ligand, or was on Mo or a silicide.", "That check is of clean faces. Among spectators only two values were checked, water's binding among O on Ru and CO's barrier to burning among O on Rh (with 0.44 of a layer, against the measured 0.5), and the mean absolute error was 0.18 eV (20% of the mean size) in rev-vdW-DF2, 0.33 (37%) in r²SCAN+rVV10, 0.18 (21%) in optB88-vdW and 0.27 (30%) in RPBE. These are too few for a pass.", "A lower arrangement may exist. A fragment that is no step's reactant has seldom had such a start.", "Of 161 random states and tops on covered faces, a search twice as long from another seed found one lower by over 0.1 eV for 29 (18%), by 1.12 eV at most, and only a higher one for 25. It found one for 1 of the 2 that had none.", "In 14 random cases with no spin in the narrower cells, VASP's r²SCAN+rVV10 gave the saddles' heights over their two ends within 0.008 eV of this program's on average (1.0% of their mean size), and 0.04 eV at worst."], "outcome": "The top is a saddle that was converged on DFT's forces, with a negative curvature along its mode. DFT relaxations from its two sides gave the structures before and after it. Those could stop at 0.05 eV/Å, so either may be a shelf and no true minimum.", "top_above_the_reactants_eV": {"covered": {"rev-vdW-DF2": 0.08, "r²SCAN+rVV10": 0.05, "optB88-vdW": 0.14, "RPBE": 0.13, "range": "0.09 eV, of values near zero (0.09 eV without RPBE)"}}, "top_above_the_free_molecule_eV": {"covered": {"rev-vdW-DF2": -2.68, "r²SCAN+rVV10": -3.15, "optB88-vdW": -2.48, "RPBE": -2.14, "range": "1.01 eV, 39% of their mean size (0.67 eV without RPBE)", "signs": "agree"}, "clean": {"rev-vdW-DF2": -0.76, "r²SCAN+rVV10": -0.85, "optB88-vdW": -0.58, "RPBE": -0.13}}, "top_above_the_products_eV": {"covered": {"rev-vdW-DF2": 0.84, "r²SCAN+rVV10": 0.76, "optB88-vdW": 0.98, "RPBE": 0.8, "range": "0.22 eV, 26% of their mean size (0.22 eV without RPBE)"}, "clean": {"rev-vdW-DF2": 0.48, "r²SCAN+rVV10": 0.59, "optB88-vdW": 0.57, "RPBE": 0.46}}, "reaction_energy_eV": {"covered": {"r²SCAN+rVV10": -0.71, "optB88-vdW": -0.84, "RPBE": -0.67, "signs": "agree"}}, "rise_of_the_top_from_the_clean_face_eV": {"rev-vdW-DF2": -1.92, "r²SCAN+rVV10": -2.3, "optB88-vdW": -1.9, "RPBE": -2.01, "range": "0.40 eV, 20% of their mean size (0.40 eV without RPBE)", "signs": "agree"}, "rates": {"about": "By transition-state theory, at kT/h over the highest in free energy of the top and the two sides, with no tunnelling, diffusion or count of equivalent paths. Where two fragments meet, a constant is per site, and is to be multiplied by both coverages. The adsorbate's atoms vibrate harmonically on a rigid slab, with imaginary modes and those under 50 cm⁻¹ raised to that, which understates the entropy of what is loosely bound. They leave out the layer's own vibrations and the entropy of its arrangements.", "°C": [200, 300, 400], "forward": {"rev-vdW-DF2_zero_point_change_to_the_top_eV": -0.09, "rev-vdW-DF2_prefactor_over_the_top_at_300_°C_per_s": "8.0e+12", "log10_rate_constant_per_s": {"rev-vdW-DF2": [13.0, 13.0, 13.0], "r²SCAN+rVV10": [13.0, 13.1, 13.1], "optB88-vdW": [12.3, 12.4, 12.6], "RPBE": [12.4, 12.5, 12.6], "range": [0.7, 0.7, 0.5], "range_without_RPBE": [0.7, 0.7, 0.5]}}, "backward": {"rev-vdW-DF2_zero_point_change_to_the_top_eV": -0.09, "rev-vdW-DF2_prefactor_over_the_top_at_300_°C_per_s": "7.9e+12", "log10_rate_constant_per_s": {"rev-vdW-DF2": [4.8, 6.3, 7.3], "r²SCAN+rVV10": [5.4, 6.8, 7.8], "optB88-vdW": [3.4, 5.1, 6.3], "RPBE": [5.3, 6.7, 7.6], "range": [2.0, 1.7, 1.5], "range_without_RPBE": [2.0, 1.7, 1.5]}}, "from_the_gas": {"about": "Of an ideal gas that is trapped at every collision, and then either leaves or takes this step, on 15 sites a nm².", "collisions_per_site_and_s_at_10_Pa": [14000.0, 13000.0, 12000.0], "log10_chance_per_collision": {"rev-vdW-DF2": [0.0, 0.0, 0.0], "r²SCAN+rVV10": [0.0, 0.0, 0.0], "optB88-vdW": [0.0, 0.0, 0.0], "RPBE": [0.0, 0.0, 0.0], "range": [0.0, 0.0, 0.0], "range_without_RPBE": [0.0, 0.0, 0.0]}}}, "in_rev-vdW-DF2": {"apart": {"SiH4*": "Si to 4 Ta; H to 1 Ta (×3)", "H*": "H to 2 Ta", "SiH3*": "Si to 3 Ta; H to 1 Ta (×2)"}, "along_the_path": {"before": {"eV_against_the_top_on_the_structures_mesh": -0.04, "parting_Si1–H4_Å": 1.81, "bonded": "Si to 4 Ta; H to 2 Ta (×3)"}, "top": {"eV_against_the_top_on_the_structures_mesh": 0.0, "parting_Si1–H4_Å": 2.21, "bonded": "Si to 4 Ta; H to 2 Ta (×3)"}, "after": {"eV_against_the_top_on_the_structures_mesh": -0.44, "parting_Si1–H4_Å": 3.09, "bonded": "Si to 4 Ta; H to 2 Ta (×2); H to 3 Ta"}}, "at_the_top": {"bonds_to_the_slab_Å": {"Si1–Ta(l)": [2.52, 2.67, 2.75, 2.98], "H2–Ta(l)": [2.07, 2.2], "H3–Ta(l)": [2.07, 2.08], "H4–Ta(l)": [1.98, 2.04]}, "own_bonds_Å": {"Si1–H2": 1.77, "Si1–H3": 1.75, "Si1–H5": 1.5}, "bader_charge_e": -1.29, "bader_charges_e": {"Si1": 0.98, "H2": -0.6, "H3": -0.59, "H4": -0.46, "H5": -0.62}, "work_function_eV": {"the_layer_alone": 4.36, "with_it": 4.37}, "wavenumbers_cm-1": "428i 174 213 316 458 559 639 818 900 945 1011 1075 1136 1212 2116", "structure_Å": "Si1 0.00 0.00 3.90; H2 -1.67 -0.04 3.28; H3 -0.18 1.67 3.41; H4 0.07 -2.18 3.56; H5 -0.44 0.07 5.32; Ta(l) 1.52 1.46 2.25; Ta(l) -1.15 1.12 1.65; Ta(l) 1.12 -1.37 2.09; Ta(l) -1.50 -1.99 2.27"}}, "doubts": ["Some of these results are doubtful; see the notes after them."], "notes_on_the_results": {"doubts": ["In rev-vdW-DF2 1 of 3 starts of SiH4* didn't stay as they were. The lowest of those became SiH3* + H*, 0.65 eV below the given state, which may be short-lived.", "On PET-MAD 28 of 32 starts of SiH4* broke up, so it may split as it lands. Its state is only the lowest that stayed whole.", "In rev-vdW-DF2 1 of 5 starts of SiH3* didn't stay as they were. The lowest of those became 3 H* + Si*, 2.56 eV below the given state, which may be short-lived."]}, "run_times": ["a search for a fragment's layers with the learned potential PET-MAD (117 atoms): 2,686 s on 16 vCPUs (AMD EPYC).", "anneals by molecular dynamics, and relaxations with a learned potential, and not DFT (114 atoms): 105 s on one shared H100.", "relaxations with a learned potential, and not DFT (114 atoms): 2 s on one shared H100.", "rev-vdW-DF2 relaxation of a slab in our DFT code, 4 runs (114 atoms): 230 to 274 s each on 16 vCPUs (AMD EPYC).", "rev-vdW-DF2 single point on a slab in our DFT code, with a search for lower electronic states, 2 runs (114 atoms): 65 to 702 s each on 16 vCPUs (AMD EPYC).", "a search for a fragment's poses with the learned potential PET-MAD (119 atoms): 729 s on 16 vCPUs (AMD EPYC).", "a search for a step's saddles with the learned potential PET-MAD (119 atoms): 1,045 s on 16 vCPUs (Intel Xeon).", "rev-vdW-DF2 search for a saddle and its ends in our DFT code, with the learned potential PET-MAD choosing the steps (119 atoms): 4,945 s on 16 vCPUs (AMD EPYC).", "a run of our DFT code that needed more memory, 2 runs (114 to 119 atoms): 266 to 404 s each on 16 vCPUs (AMD EPYC).", "rev-vdW-DF2 single point on a slab in our DFT code, with a search for lower electronic states, 2 runs (114 to 119 atoms): 350 to 383 s each on 32 vCPUs (AMD EPYC).", "r²SCAN+rVV10 single point on a slab in our DFT code, with a search for lower electronic states, 2 runs (114 to 119 atoms): 385 to 786 s each on 16 vCPUs (AMD EPYC, Intel Xeon).", "optB88-vdW single point on a slab in our DFT code, with a search for lower electronic states, 2 runs (114 to 119 atoms): 435 to 466 s each on 16 vCPUs (Intel Xeon).", "RPBE single point on a slab in our DFT code, with a search for lower electronic states, 2 runs (114 to 119 atoms): 101 to 189 s each on 16 vCPUs (AMD EPYC).", "rev-vdW-DF2 force constants of an adsorbate by finite differences in our DFT code (119 atoms): 2,358 s on 16 vCPUs (Intel Xeon)."]}